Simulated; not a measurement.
{"formula": "SrAg(SO4)2", "space_group": "P-1", "property": "effective masses", "method": {"name": "r²SCAN without spin–orbit coupling or phonons, as the bare bands' conductivity masses, averaged over each edge's carriers at 300 K", "program": "The DFT code and BoltzTraP2 26.3.1", "known_error": "We have no test on magnets or on bands as narrow as its electrons' and holes', whose masses depend strongly on the functional, and whose real carriers often hop as small polarons."}, "notes": ["A carrier's mass is the harmonic mean over directions.", "The distance to the next band is the least at one k-point, among the states within 0.1 eV of the edge.", "The moments are held in their order, which a real crystal may have lost at 300 K. Another order, even of nearly the same energy, can halve or double a heavy mass.", "Values are capped at 50 mₑ. A heavier mass is only rough, and the interpolation's noise can make it far too light.", "The remaining notes are on the crystal's structure and ground state.", "r²SCAN can choose the wrong magnetic order, or give one to a crystal that really has none."], "caution": "Some of these results are doubtful; see the notes after them.", "structure": {"cell": {"a": 4.86, "b": 4.902, "c": 7.67, "alpha": 86.89, "beta": 72.55, "gamma": 61.07}, "sites": [["Ag", "1a", 0, 0, 0], ["Sr", "1g", 0, 0.5, 0.5], ["S", "2i", 0.4685, 0.7745, 0.2574], ["O", "2i", 0.1925, 0.262, 0.8062], ["O", "2i", 0.2379, 0.0548, 0.1863], ["O", "2i", 0.3502, 0.833, 0.4609], ["O", "2i", 0.4726, 0.4914, 0.2024]], "relaxed_in": "r²SCAN", "starting_structure": "a calculated one from the Alexandria database"}, "values": {"electron_mass_mₑ": 18, "electron_masses_by_direction_mₑ": {"at 8° from a": 7.8, "at 10° from the normal to the ab plane": 43, "at 6° from the normal to the ac plane": "over 50"}, "electron_density_of_states_mass_mₑ": 14, "effective_density_of_conduction_states_at_300_K_per_cm3": 1.3e+21, "distance_to_the_next_conduction_band_of_its_spin_eV": 4.62, "hole_mass_mₑ": 7.3, "hole_masses_by_direction_mₑ": {"at 16° from the normal to the bc plane": 5.3, "at 16° from [11−1]": 6.3, "at 5° from [111]": 15}, "hole_density_of_states_mass_mₑ": 7.5, "effective_density_of_valence_states_at_300_K_per_cm3": 5.1e+20, "distance_to_the_next_valence_band_of_its_spin_eV": 0.04}, "ground_state": {"method": "r²SCAN", "program": "dft", "energy_above_hull_meV_per_atom": 36, "magnetic_order": "antiferromagnetic"}, "notes_on_the_results": {"notes": ["Electrons: 7.75 mₑ at 8° from a, 42.9 at 10° from the normal to the ab plane and 70 at 6° from the normal to the ac plane, with a harmonic mean of 18.0. Their density-of-states mass, with all bands and valleys, is 13.7 mₑ. At the edge's own wavevector, the next band of its spin lies 5.95 eV higher. Among the states within 0.1 eV of the edge, that vertical distance falls to about 4.62 eV.", "The gap of these bands, 0.80 eV, is well under HSE06's, 2.10, so their edges may be other states than the real ones, or have other shapes.", "The magnetic cell is twice as large as the crystal's primitive cell. That folds the bands, so the next band can be the same one, brought from another wavevector.", "The remaining notes are on the crystal's structure and ground state.", "The crystal's relaxation began in space group R-3 with 12 atoms in the primitive cell, and didn't keep that symmetry.", "Without a U, the gap in r²SCAN of a compound with moments on an open d shell can be several times too narrow."]}, "run_times": {"this_property": ["r²SCAN single point with band energies, 4 runs (24 atoms, 144 k-points, spin-polarised): from 34 s (bands at 98 k-points) to 80 s (bands at 320 k-points) on 16 vCPUs, summing to 4.0 min.", "BoltzTraP2, band interpolation and Boltzmann transport (24 atoms, 8 bands, 354 irreducible k-points): 3 s on 4 vCPUs (AMD EPYC).", "Together these used 63 vCPU-minutes."]}}